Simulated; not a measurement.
{"formula": "BiPdIn2S6", "space_group": "P2_1/m", "property": "relaxed structure and formation energy", "method": {"name": "r²SCAN+rVV10", "program": "dft", "known_error": "On layered crystals in our tests, it missed measured formation enthalpies by 0.08 eV per atom and volumes by 1.9% on average. Its competing phases and elements may have used any of our builds. Put on one zero, their energies agreed within 0.13 meV per atom in nine of ten, but about one magnetic run in fifty ended in another state."}, "notes": ["The values with spin–orbit coupling rest on a further run, with no atom moved. All the others leave it out. In our tests on four compounds of Pb, formation energies lay 0.12 eV per atom below measured enthalpies on average without the coupling, and 0.03 below with it.", "The hull is built from a list of measured and predicted phases of these elements, in the same method. Most of those were relaxed by a learned potential and then loosely by DFT, which in a few left the potential's cell as it was.", "In our tests the cohesive energies of 22 transition metals missed by 0.4 eV per atom on average, and a compound carries its elements' errors in proportion.", "Without spin–orbit coupling, which lowers free atoms of Tl, Pb, Bi and Po, the cohesive energy is too high.", "The states at the Fermi level are averaged over about 0.1 eV.", "A label such as In1 counts that element's sites, in the structure's order.", "Our list of phases has no other structure of this formula, so none was compared."], "caution": "Some of these results are doubtful; see the notes after them.", "values": {"formation_energy_eV_per_atom": -0.48, "energy_above_hull_meV_per_atom": 122, "cohesive_energy_eV_per_atom": 3.55, "band_gap_eV": 0.0, "states_at_fermi_level_per_eV_per_atom": 0.09, "unenhanced_sommerfeld_coefficient_mJ_per_K2_per_mol_of_atoms": 0.21, "density_g_per_cm3": 4.96, "volume_Å3_per_atom": 24.7, "magnetic_order": "none", "formation_energy_with_spin_orbit_eV_per_atom": -0.451, "band_gap_with_spin_orbit_eV": 0.0, "states_at_fermi_level_with_spin_orbit_per_eV_per_atom": 0.09, "dimensions_of_bonding": 2, "is_polar": false, "nearest_neighbours_Å": {"Pd–S": 2.3, "In–S": 2.55, "Bi–S": 2.64}, "neighbours": {"Bi": "7 S (3 at 2.64 to 2.67 and 4 at 3.11 to 3.28 Å)", "Pd": "6 S (4 at 2.30 to 2.32 and 2 at 3.28 Å)", "In1 and In2": "6 S at 2.55 to 2.71 Å [InS₆ octahedron, angles 78 to 104°]", "S1": "2 Pd at 2.31 Å (113° apart) and 1 In at 2.64 Å", "S2": "1 Pd at 2.30 Å and 3 In (2 at 2.62 and 1 at 2.71 Å)", "S3": "3 In at 2.61 Å and 2 Bi at 3.28 Å", "S4": "3 Pd (1 at 2.32 and 2 at 3.28 Å) and 2 In at 2.55 Å", "S5": "3 Bi (1 at 2.64 and 2 at 3.11 Å) and 2 In at 2.70 Å", "S6": "1 In at 2.58 Å and 2 Bi at 2.67 Å"}, "shortest_distances_of_other_pairs_Å": {"Pd–In": 3.58, "In–In": 3.66, "Bi–Bi": 3.84, "Pd–Pd": 3.84, "Bi–In": 3.87}, "lowest_mixture_of_other_formulas": [{"formula": "BiInS3", "space_group": "Pnma", "share_of_atoms": 0.5, "formation_energy_eV_per_atom": -0.623, "structure_is_by_analogy": true}, {"formula": "In2S3", "space_group": "I4_1/amd", "share_of_atoms": 0.25, "formation_energy_eV_per_atom": -0.772, "structure_is_from": "the Materials Project"}, {"formula": "PdS2", "space_group": "Pbca", "share_of_atoms": 0.15, "formation_energy_eV_per_atom": -0.343, "structure_is_from": "the Materials Project"}, {"formula": "PdS", "space_group": "P4_2/m", "share_of_atoms": 0.1, "formation_energy_eV_per_atom": -0.469, "structure_is_from": "the Materials Project"}], "energy_above_that_mixture_meV_per_atom": 122}, "structure": {"cell": {"a": 11.337, "b": 3.844, "c": 12.471, "beta": 114.61}, "sites": [["Bi", "2e", 0.1018, 0.25, 0.3951], ["Pd", "2e", 0.5684, 0.25, 0.8912], ["In", "2e", 0.2208, 0.25, 0.7668], ["In", "2e", 0.4675, 0.25, 0.366], ["S", "2e", 0.3341, 0.25, 0.1349], ["S", "2e", 0.4177, 0.25, 0.6978], ["S", "2e", 0.6529, 0.25, 0.579], ["S", "2e", 0.6596, 0.25, 0.0962], ["S", "2e", 0.8713, 0.25, 0.4003], ["S", "2e", 0.9938, 0.25, 0.7676]], "relaxed_in": "r²SCAN+rVV10", "before_relaxation": {"source": "a calculated one from the Open Quantum Materials Database", "space_group": "P2_1/m", "cell": {"a": 11.418, "b": 3.884, "c": 12.681, "beta": 114.48}, "sites": [["Bi", "2e", 0.1018, 0.25, 0.3987], ["Pd", "2e", 0.5779, 0.25, 0.8935], ["In", "2e", 0.2198, 0.25, 0.7679], ["In", "2e", 0.466, 0.25, 0.3662], ["S", "2e", 0.3286, 0.25, 0.1365], ["S", "2e", 0.4241, 0.25, 0.704], ["S", "2e", 0.6529, 0.25, 0.5757], ["S", "2e", 0.664, 0.25, 0.0965], ["S", "2e", 0.8691, 0.25, 0.4003], ["S", "2e", 0.9903, 0.25, 0.7626]]}}, "notes_on_the_results": {"notes": ["DFT reaches this structure both by itself and after a learned potential has taken the relaxation's first steps. No distortion of lower symmetry was looked for, except any that an order of spins or orbitals brings, so the crystal may be unstable against one.", "In a separate calculation of its elastic constants at 0 K, a strain lowered the structure's energy, so it came out mechanically unstable. These values are for it undistorted.", "Through its 7 S, Bi shares faces with 2 Bi, edges with 2 Bi and 4 In, and corners with 6 In. Through its 6 S, Pd shares a face with 1 In, edges with 4 Pd and 2 In, and corners with 4 In. Through its 6 S, In1 shares a face with 1 Pd, edges with 3 Bi and 2 In, and corners with 2 Bi, 4 Pd and 2 In (In–S–In 132°). Through its 6 S, In2 shares edges with 1 Bi, 2 Pd and 4 In, and corners with 4 Bi and 2 In (In–S–In 132°).", "The strongest bonds, judged by their lengths, form layers, and the shortest contact between those is Bi–S at 3.11 Å. The longer bonds between the layers would make it count as three-dimensional if all were about 0.1 Å shorter, so calling it layered says little about how firmly the layers hold.", "The formation energy is relative to rhombohedral Bi, fcc Pd (ferromagnetic in r²SCAN+rVV10, unlike the real metal; the moments lower that metal by about 10 meV per Pd atom), fcc In and orthorhombic S₈.", "No lower state came from starting with parallel spins.", "Its electrons could fill whole bands, but these overlap the next by at least 1.56 eV."]}, "run_times": {"relaxation_and_ground_state": ["The learned potential PET-MAD, first guess at the structure, which DFT may not use (20 atoms): 25 s on 4 vCPUs (AMD EPYC).", "r²SCAN+rVV10 single point, 5 runs (20 atoms): from 11 s (18 k-points, spin-polarised) to 20 s (81 k-points, spin-polarised, light settings) on 16 vCPUs (AMD EPYC), summing to 70 s.", "r²SCAN+rVV10 relaxation, 3 runs (20 atoms): from 17 s (36 k-points, 7 steps) to 42 s (84 k-points, 10 steps) on 16 vCPUs (AMD EPYC), summing to 96 s.", "r²SCAN+rVV10 single point with band energies (20 atoms, 90 k-points, bands at 162 k-points): 29 s on 16 vCPUs (AMD EPYC).", "r²SCAN+rVV10 single point with density of states (20 atoms, 48 k-points, 384-point k-mesh for the density of states): 22 s on 16 vCPUs (AMD EPYC).", "r²SCAN+rVV10+SOC single point with density of states (20 atoms, 48 k-points, 384-point k-mesh for the density of states): 85 s on 16 vCPUs (AMD EPYC).", "Together these used 82 vCPU-minutes."]}}